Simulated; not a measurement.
{"formula": "TlBH4", "space_group": "Imm2", "property": "band gap", "method": {"name": "HSE06, without phonons or spin–orbit coupling, but for the values that name the coupling", "program": "dft", "known_error": "In our tests on 56 compounds of Tl, Pb or Bi, HSE06 without spin–orbit coupling missed the measured gap by 0.5 eV on average, and was usually too wide."}, "notes": ["HSE06's band edges were sought on its k-mesh, at points where the ground state's bands lie at or near their edges, and where its own levels pointed to a narrower gap. So a place that symmetry doesn't fix is usually taken from those bands, and is only rough.", "The change that spin–orbit coupling makes to the gap is from HSE06 made self-consistent with it.", "In our tests on 16 gaps under 4 eV, HSE06 with the coupling was 0.2 eV narrower than measured on average, and it can be 1 eV narrower in an ionic crystal.", "Coordinates of k are in the reciprocal axes of the conventional cell."], "values": {"band_gap_eV": 4.55, "gap_type": "indirect", "valence_top_at": "zone-boundary point k = (0.5, 0.5, 0)", "conduction_bottom_at": "near k = (0, 0.26, 0.48)", "least_direct_gap_eV": 4.81, "least_direct_gap_at": "zone-boundary point k = (0.5, 0.5, 0)", "band_gap_with_spin_orbit_eV": 3.96, "least_direct_gap_with_spin_orbit_eV": 4.43}, "structure": {"cell": {"a": 5.146, "b": 6.525, "c": 4.635}, "sites": [["Tl", "2a", 0, 0, 0], ["B", "2b", 0, 0.5, 0.1367], ["H", "4c", 0.3052, 0, 0.484], ["H", "4d", 0, 0.3486, 0.2946]], "relaxed_in": "r²SCAN", "starting_structure": "a calculated one from the Alexandria database"}, "ground_state": {"method": "r²SCAN", "program": "dft", "energy_above_hull_meV_per_atom": 11, "band_gap_eV": 4.05, "band_gap_with_spin_orbit_eV": 3.44, "magnetic_order": "none"}, "run_times": {"this_property": ["HSE06 single point with band energies, 2 runs (6 atoms): 5 s (4×4×4 k-mesh, bands at 1 k-point) and 7 s (48 k-points, bands at 3 k-points) on 16 vCPUs (Intel Xeon).", "HSE06+SOC single point with band energies (6 atoms, 48 k-points, bands at 3 k-points): 10 s on 16 vCPUs (AMD EPYC).", "Together these used 5.9 vCPU-minutes."]}}